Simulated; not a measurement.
{"material": "amorphous SiO₂/largely crystalline HfO₂ with an oxide layer of 75% Ca and 25% Mg", "family": "dipole layers between amorphous silica and largely crystalline hafnia", "design": {"dopant": "Ca", "codopant": "Mg", "share": 25}, "added_cations_1e14_per_cm2": {"Ca": 5.44, "Mg": 1.81}, "method": "Learned potentials made this structure. NEP89 quenched the two films, and PET-MAD relaxed them, and then, with every mass set to 25 u, melted the middle of the stack at 5000 K, held it at 3200 K for 4.5 ps, cooled it to 1400 K in 9 ps and then to 100 K, and relaxed it. r²SCAN at 500 eV (PAW, Γ point, dipole correction) then relaxed it for up to 12 steps, towards 0.12 eV/Å. Atoms tagged 0 stayed where the potentials put them, and those tagged 2 moved as one body. The undoped stacks' and crystalline oxides' values were calculated beforehand in the DFT code, with the same PAW files. A threshold shift is the vacuum step of a blank, which is the same stack with a layer of HfO₂, less this stack's.", "check_against_measurements": "This method missed its check: for six elements, differences between mean shifts were 0.32 V off, where 0.25 was allowed and predicting no change gives 0.44. That supports a large change's direction, and not its size. The other quantities are unchecked. No measured shift was compared for Ca.", "limits": "There is no silicon channel, gate metal or fixed charge, and the layer was put at the interface by hand. The potentials have no explicit long-range electrostatics. PET-MAD's energies favour large dipoles more than r²SCAN's do, so it probably exaggerates differences between layers. The slab's free faces can set its gap. The melt's height is fixed by an assumed volume for each oxide, which the added thickness mostly repeats.", "note": "This is one small glass. Its step scatters from glass to glass by 0.6 to 1.2 V, depending on the layer, so only the mean of many is a prediction. A state's shares are as the DFT code divides it among the atoms, and another division would give other shares.", "zero_of_the_shifts": "The blank only adds HfO₂ to HfO₂, which should shift nothing, yet its vacuum step lies 0.26 ± 0.05 V from that of the stack with no layer, for an unknown cause. So the zero of these shifts is unsure by about that much, and those from the blank were mostly more negative than the measured ones.", "threshold_shift_of_all_cells_V": {"mean": -0.756, "standard_error": 0.079, "cells": 127, "mean_from_the_stack_with_no_layer": -0.495}, "r2SCAN": {"vacuum_step_hafnia_less_silica_eV": -0.449, "slab_gap_eV": 3.909, "highest_filled_state_shares": {"O": 0.95, "Si": 0.0, "Hf": 0.04, "Mg": 0.0, "Ca": 0.01}, "lowest_empty_state_shares": {"O": 0.59, "Si": 0.14, "Hf": 0.02, "Mg": 0.01, "Ca": 0.24}, "threshold_shift_V": -0.94, "largest_force_left_eV_per_angstrom": 0.118, "dopants": {"Ca": {"effective_coordination_number": 5.23, "oxygen_bond_angstrom": 2.371, "share_of_its_oxygens_on_Si": 0.61, "share_of_its_oxygens_on_Hf": 0.52}, "Mg": {"effective_coordination_number": 3.85, "oxygen_bond_angstrom": 2.0, "share_of_its_oxygens_on_Si": 0.71, "share_of_its_oxygens_on_Hf": 0.43}}, "Si_O_Si_bridges": 40, "oxygens_on_one_Si": 16, "O_O_bonds": 0}, "structure_from_the_learned_potentials": {"cell_angstrom": [10.5, 10.5, 28.0], "elements": "O O O Si O O Si Si O O O O O O Si O O Si Si O O O Si O O Si Si Si Si O O O Si Si O O O O O O O O O Si O Si O O O O O O Si Si Si O Si O Si O Si O O Si O Si Si O O O O O O O Hf O O O Hf O O O Hf O O O O Hf Hf Hf O Hf Hf Hf O Hf Hf O Hf O Hf Hf O O O Hf Hf O O O O O Hf O O O Hf O O O Hf Hf O Hf O Hf Hf O O O O O O O O O Hf O O O O O O O O O Mg Ca Ca O O Mg O Ca O O Ca Ca O Ca", "tags": "0010101110110011100001100000111101010111100011001100110001111111000011002121222112111212221121211121112122122111121222122221211111122211222212121111111111111111", "positions_angstrom": [[1.993, 1.491, 8.763], [4.124, 2.274, 7.366], [6.896, 1.423, 14.826], [9.264, 4.665, 5.841], [8.977, 9.335, 10.256], [5.684, 2.677, 5.334], [4.866, 9.778, 9.438], [2.901, 6.467, 12.286], [7.931, 1.102, 9.907], [8.797, 4.752, 7.396], [5.991, 9.412, 14.025], [1.237, 5.647, 9.336], [2.145, 7.383, 7.826], [10.11, 0.345, 8.518], [2.367, 5.041, 10.322], [1.016, 10.063, 11.383], [3.1, 3.714, 9.691], [0.971, 0.713, 7.755], [4.201, 2.12, 5.76], [4.209, 0.537, 5.398], [8.827, 8.846, 5.851], [6.989, 0.367, 12.206], [8.666, 10.461, 9.088], [0.707, 1.694, 6.472], [6.186, 9.282, 5.83], [2.077, 8.446, 6.593], [9.853, 7.606, 6.161], [4.667, 9.713, 6.218], [2.946, 0.949, 13.635], [3.415, 0.21, 12.24], [2.295, 2.398, 13.63], [6.589, 4.759, 8.727], [0.854, 7.152, 8.79], [8.097, 3.644, 11.339], [7.365, 2.613, 7.465], [3.637, 6.081, 10.76], [4.688, 10.034, 7.807], [3.346, 9.455, 9.995], [2.573, 8.075, 12.142], [0.669, 7.986, 10.104], [8.4, 9.876, 14.293], [10.065, 7.369, 7.787], [2.804, 2.816, 5.187], [7.881, 3.848, 8.383], [5.361, 0.699, 10.104], [6.945, 4.474, 16.134], [1.689, 9.894, 7.198], [1.978, 3.761, 7.464], [9.131, 2.981, 12.312], [9.59, 5.424, 13.874], [3.549, 8.567, 5.918], [7.71, 10.076, 7.854], [7.028, 0.162, 13.838], [8.009, 5.444, 13.568], [2.926, 2.761, 8.333], [8.186, 3.61, 5.168], [1.425, 3.113, 6.078], [5.847, 8.568, 9.919], [10.356, 8.951, 11.096], [9.77, 8.337, 12.435], [6.652, 1.285, 10.88], [6.628, 2.839, 11.265], [4.252, 1.014, 14.623], [2.606, 9.57, 11.438], [9.304, 6.249, 5.425], [7.235, 2.443, 5.843], [7.643, 9.903, 6.244], [7.726, 0.898, 5.552], [8.673, 3.67, 9.793], [1.77, 5.24, 11.868], [0.268, 4.088, 5.508], [0.856, 7.983, 5.609], [8.241, 4.816, 22.779], [1.67, 9.831, 16.946], [1.697, 3.063, 22.403], [7.594, 1.322, 18.815], [8.239, 1.316, 22.775], [0.225, 10.064, 21.018], [9.612, 8.313, 21.304], [8.473, 7.84, 16.812], [9.394, 10.329, 17.51], [0.223, 3.065, 21.016], [6.991, 8.413, 15.573], [6.9, 10.256, 16.763], [9.318, 4.761, 19.221], [2.948, 10.071, 20.82], [4.052, 8.062, 19.141], [1.697, 10.064, 22.405], [1.698, 6.562, 22.399], [6.948, 6.563, 22.407], [10.021, 1.387, 15.151], [3.117, 2.986, 18.704], [4.364, 8.316, 21.302], [2.829, 10.147, 18.603], [2.992, 8.316, 22.771], [7.763, 9.762, 18.661], [8.345, 6.571, 18.552], [5.38, 7.774, 16.349], [6.944, 3.063, 22.404], [1.924, 10.383, 14.315], [7.808, 3.371, 18.746], [0.027, 4.51, 17.301], [0.549, 1.315, 22.831], [9.284, 8.366, 19.202], [2.992, 4.813, 22.77], [9.611, 1.314, 21.304], [8.514, 1.3, 16.376], [5.8, 8.318, 22.832], [5.473, 3.063, 21.014], [4.248, 1.347, 19.251], [9.413, 2.765, 17.541], [7.181, 4.417, 14.524], [5.183, 1.271, 16.31], [2.95, 6.565, 20.816], [4.165, 10.293, 17.085], [5.476, 6.566, 21.017], [4.359, 1.313, 21.304], [0.55, 4.817, 22.829], [1.144, 3.992, 15.813], [8.199, 10.064, 20.82], [6.947, 10.064, 22.404], [9.609, 4.814, 21.304], [8.242, 8.314, 22.777], [5.168, 6.604, 18.087], [0.551, 8.311, 22.83], [2.199, 6.531, 18.819], [0.083, 8.622, 17.327], [7.615, 7.037, 13.921], [1.828, 1.486, 18.428], [3.873, 2.766, 16.81], [3.153, 6.566, 17.101], [8.198, 6.564, 20.821], [0.226, 6.563, 21.01], [5.799, 4.814, 22.829], [6.739, 7.906, 18.742], [8.328, 5.087, 16.821], [4.362, 4.814, 21.3], [5.798, 1.313, 22.83], [2.945, 3.06, 20.817], [2.99, 1.316, 22.78], [4.06, 5.002, 19.144], [8.195, 3.068, 20.82], [1.49, 8.425, 18.923], [5.478, 10.065, 21.011], [6.756, 5.21, 18.812], [6.855, 2.931, 16.813], [10.46, 10.092, 14.344], [3.227, 8.672, 15.551], [5.464, 6.356, 9.389], [7.652, 5.164, 11.969], [5.562, 5.209, 16.437], [9.797, 7.307, 14.11], [3.445, 6.22, 13.736], [7.355, 8.479, 11.986], [0.17, 6.522, 17.717], [1.568, 4.464, 18.593], [1.586, 1.561, 16.114], [0.345, 3.509, 13.571], [0.26, 8.372, 15.321], [3.41, 4.805, 15.532]]}, "structure_after_r2SCAN": {"cell_angstrom": [10.5, 10.5, 28.0], "elements": "O O O Si O O Si Si O O O O O O Si O O Si Si O O O Si O O Si Si Si Si O O O Si Si O O O O O O O O O Si O Si O O O O O O Si Si Si O Si O Si O Si O O Si O Si Si O O O O O O O Hf O O O Hf O O O Hf O O O O Hf Hf Hf O Hf Hf Hf O Hf Hf O Hf O Hf Hf O O O Hf Hf O O O O O Hf O O O Hf O O O Hf Hf O Hf O Hf Hf O O O O O O O O O Hf O O O O O O O O O Mg Ca Ca O O Mg O Ca O O Ca Ca O Ca", "tags": "0010101110110011100001100000111101010111100011001100110001111111000011002121222112111212221121211121112122122111121222122221211111122211222212121111111111111111", "positions_angstrom": [[1.993, 1.491, 8.763], [4.124, 2.274, 7.366], [6.822, 1.409, 14.674], [9.264, 4.665, 5.841], [8.914, 9.302, 10.202], [5.684, 2.677, 5.334], [4.81, 9.744, 9.425], [2.799, 6.522, 12.237], [7.925, 1.134, 9.848], [8.797, 4.752, 7.396], [5.95, 9.387, 13.808], [1.233, 5.628, 9.281], [2.145, 7.383, 7.826], [10.11, 0.345, 8.518], [2.339, 5.045, 10.302], [0.911, 10.06, 11.274], [3.1, 3.721, 9.687], [0.971, 0.713, 7.755], [4.201, 2.12, 5.76], [4.209, 0.537, 5.398], [8.827, 8.846, 5.851], [7.043, 0.349, 12.098], [8.663, 10.468, 9.077], [0.707, 1.694, 6.472], [6.186, 9.282, 5.83], [2.077, 8.446, 6.593], [9.853, 7.606, 6.161], [4.667, 9.713, 6.218], [2.868, 1.0, 13.49], [3.3, 0.293, 12.068], [2.17, 2.43, 13.508], [6.581, 4.742, 8.703], [0.854, 7.152, 8.79], [7.984, 3.638, 11.286], [7.365, 2.613, 7.465], [3.583, 6.112, 10.742], [4.688, 10.034, 7.807], [3.266, 9.444, 9.909], [2.5, 8.13, 12.076], [0.584, 7.903, 10.137], [8.336, 9.86, 14.309], [10.065, 7.369, 7.787], [2.804, 2.816, 5.187], [7.881, 3.848, 8.383], [5.338, 0.65, 10.074], [6.701, 4.431, 15.96], [1.689, 9.894, 7.198], [1.978, 3.761, 7.464], [8.949, 2.941, 12.295], [9.401, 5.406, 13.812], [3.549, 8.567, 5.918], [7.71, 10.076, 7.854], [7.004, 0.133, 13.723], [7.833, 5.426, 13.461], [2.926, 2.761, 8.333], [8.186, 3.61, 5.168], [1.425, 3.113, 6.078], [5.761, 8.516, 9.906], [10.263, 8.918, 11.079], [9.66, 8.357, 12.43], [6.632, 1.272, 10.808], [6.527, 2.83, 11.151], [4.226, 1.107, 14.383], [2.506, 9.606, 11.34], [9.304, 6.249, 5.425], [7.235, 2.443, 5.843], [7.643, 9.903, 6.244], [7.726, 0.898, 5.552], [8.666, 3.676, 9.786], [1.702, 5.274, 11.82], [0.268, 4.088, 5.508], [0.856, 7.983, 5.609], [8.001, 4.781, 22.575], [1.39, 9.859, 16.799], [1.457, 3.028, 22.199], [7.404, 1.288, 18.618], [7.999, 1.282, 22.571], [-0.015, 10.029, 20.814], [9.372, 8.278, 21.1], [8.323, 7.75, 16.525], [9.16, 10.253, 17.312], [-0.017, 3.03, 20.812], [6.731, 8.385, 15.46], [6.644, 10.208, 16.601], [9.086, 4.72, 19.022], [2.708, 10.036, 20.616], [3.838, 8.046, 18.935], [1.457, 10.029, 22.201], [1.458, 6.528, 22.195], [6.708, 6.529, 22.203], [9.939, 1.376, 15.001], [2.913, 2.955, 18.517], [4.124, 8.281, 21.097], [2.609, 10.11, 18.399], [2.752, 8.281, 22.567], [7.541, 9.748, 18.488], [8.122, 6.523, 18.335], [5.091, 7.745, 16.146], [6.704, 3.028, 22.2], [1.88, 10.399, 14.176], [7.579, 3.337, 18.546], [-0.184, 4.458, 17.14], [0.309, 1.28, 22.627], [9.048, 8.324, 18.992], [2.752, 4.778, 22.566], [9.371, 1.279, 21.1], [8.386, 1.242, 16.172], [5.56, 8.283, 22.628], [5.233, 3.028, 20.809], [4.046, 1.305, 19.04], [9.184, 2.739, 17.329], [6.951, 4.387, 14.349], [5.01, 1.246, 16.144], [2.71, 6.531, 20.611], [3.87, 10.309, 16.818], [5.236, 6.531, 20.813], [4.119, 1.278, 21.1], [0.31, 4.782, 22.625], [0.966, 3.951, 15.677], [7.959, 10.03, 20.616], [6.707, 10.029, 22.2], [9.369, 4.78, 21.1], [8.002, 8.279, 22.573], [4.928, 6.572, 17.889], [0.311, 8.276, 22.626], [1.951, 6.461, 18.638], [-0.118, 8.569, 17.17], [7.414, 7.01, 13.785], [1.615, 1.472, 18.272], [3.651, 2.723, 16.619], [2.9, 6.505, 16.921], [7.958, 6.529, 20.617], [-0.014, 6.529, 20.806], [5.559, 4.779, 22.624], [6.532, 7.875, 18.446], [8.088, 5.029, 16.64], [4.122, 4.779, 21.095], [5.558, 1.279, 22.626], [2.705, 3.025, 20.612], [2.75, 1.281, 22.575], [3.819, 4.974, 18.941], [7.955, 3.033, 20.616], [1.272, 8.374, 18.732], [5.238, 10.03, 20.807], [6.519, 5.181, 18.613], [6.592, 2.902, 16.644], [10.419, 10.045, 14.252], [2.868, 8.511, 15.375], [5.441, 6.295, 9.414], [7.53, 5.165, 11.845], [5.325, 5.185, 16.239], [9.541, 7.308, 14.125], [3.324, 6.307, 13.698], [7.204, 8.43, 11.9], [-0.054, 6.461, 17.551], [1.334, 4.4, 18.439], [1.502, 1.542, 15.96], [0.157, 3.437, 13.542], [0.266, 8.281, 15.182], [3.194, 4.732, 15.355]]}, "run_times": ["melt and quench of 2 cells with the learned potential PET-MAD, 64 runs (160 atoms): 1,933 to 5,438 s each on 4 vCPUs (AMD EPYC, Intel Xeon).", "r²SCAN relaxation, 127 runs (160 atoms): 93 to 488 s each on 16 vCPUs (AMD EPYC, Intel Xeon).", "HSE06 single point, 4 runs (160 atoms): 426 to 916 s each on 16 vCPUs (AMD EPYC, Intel Xeon)."]}